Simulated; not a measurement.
{"formula": "TaNb3Ru6", "space_group": "P2_1/m", "property": "orbital make-up of the electronic states", "method": {"name": "r²SCAN, with Löwdin's projections of the states", "program": "our DFT code", "known_error": "In our tests on 61 crystals, our DFT code and VASP agreed within 0.05 eV on a centre and 1 point on a share nine times in ten, but another choice of orbitals often changes a share by 10 to 60% of itself, and typically moves a centre by 0.1 eV, or by 0.3 for an early metal's d and 0.7 for a metal's p."}, "notes": ["Our DFT code projects the states on free atoms' orbitals, made orthogonal by Löwdin's method, and our own script averages over energy, so counts and shares are approximate.", "A shell's centre is the mean energy of the middle 80% of its filled states, over all its element's atoms, and its marks are the means around their 10% and 90% points. Its count includes its share of the bonds, so a formally empty shell has one too.", "Energies are from the Fermi level, and states are counted down to −12 eV, or −17 for Ta 5d and Nb 4d. A shell may have gaps between its marks, so its centre is a mean and needn't be a level. Weight in a distant band can pull a mark far out, and the centre too.", "Densities of states are of both spins, and are converged to about 5%, except beside narrow peaks and in dips. Those at the Fermi level are averaged over about 0.1 eV, so beside a steep edge they take in its tail.", "The rest of the states lies in shells that aren't named, such as most elements' outer s, or in no orbital, as between the atoms. Most metals' empty p shells aren't projected on, so their neighbours' counts and shares take in part of that weight.", "These states are calculated without spin–orbit coupling, which would split Ta 5d."], "values": {"filled_shells": {"Ta 5d": {"electrons_per_atom": 3.7, "centre_eV": -3.56, "lower_mark_eV": -5.3, "upper_mark_eV": -1.3}, "Nb 4d": {"electrons_per_atom": 4.0, "centre_eV": -3.07, "lower_mark_eV": -5.1, "upper_mark_eV": -0.8}, "Ru 4d": {"electrons_per_atom": 7.3, "centre_eV": -2.93, "lower_mark_eV": -4.9, "upper_mark_eV": -1.0}}, "states_at_the_fermi_level_per_eV_per_atom": 0.58, "mean_states_per_eV_per_atom_in_ranges_from_the_fermi_level": {"−1.5 to 0 eV": 0.83, "−0.3 to 0 eV": 0.57, "0 to 0.3 eV": 0.58, "0 to 1.5 eV": 0.93}, "shares_at_the_fermi_level_percent": {"Ru 4d": 54, "Nb 4d": 30, "Ta 5d": 4, "the rest": 12}, "states_at_the_fermi_level_per_eV_per_atom_of_its_element": {"Ta 5d": 0.25, "Nb 4d": 0.58, "Ru 4d": 0.52}}, "structure": {"cell": {"a": 7.616, "b": 4.454, "c": 9.748, "beta": 110.95}, "sites": [["Ta", "2e", 0.0513, 0.25, 0.4118], ["Nb", "2e", 0.2055, 0.25, 0.0168], ["Nb", "2e", 0.4878, 0.25, 0.6277], ["Nb", "2e", 0.6284, 0.25, 0.1954], ["Ru", "2e", 0.1564, 0.25, 0.6993], ["Ru", "2e", 0.3253, 0.25, 0.3267], ["Ru", "2e", 0.5473, 0.25, 0.9149], ["Ru", "2e", 0.7443, 0.25, 0.4928], ["Ru", "2e", 0.8469, 0.25, 0.8254], ["Ru", "2e", 0.9299, 0.25, 0.1321]], "relaxed_in": "r²SCAN", "starting_structure": "a calculated one from the Alexandria database"}, "ground_state": {"method": "r²SCAN", "program": "our DFT code", "energy_above_hull_meV_per_atom": 64, "magnetic_order": "none"}, "notes_on_the_results": {"notes": ["Within 1.5 eV of the Fermi level the density of states, per eV and atom and averaged over about 0.1 eV, is highest (1.30) at +1.30 eV. Within 1.5 eV of the Fermi level it is lowest (0.50) at +0.30 eV."]}, "run_times": {"this_property": ["Our DFT code, r²SCAN single point with density of states (20 atoms, 160 k-points, 1,080-point k-mesh for the density of states): 3.0 min on 16 vCPUs (Intel Xeon)."]}}